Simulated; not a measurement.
{"subject": "a clean grain boundary", "material": "Cu (fcc)", "boundary": "Σ57 (445)[1-10] symmetric tilt boundary", "method": "Plane-wave PAW DFT in our DFT code, at 0 K, without vibrations or spin–orbit coupling. The cell is a periodic bicrystal of 140 atoms, with two equivalent boundaries about 17 Å apart. r²SCAN relaxed its atoms (to 0.01 eV/Å, from a shaken start in place of the program's test for saddles) and its third vector, with the other two held at r²SCAN's bulk lattice. The boundary's energy is the bicrystal's excess over the perfect crystal, on the same k-points in the plane. The work of separation is the energy to part one boundary into two faces in the same repeat, so it has no plastic work and no larger reconstruction. The faces are as the cut leaves them, and may keep part of the boundary. r²SCAN relaxed the faces on a coarser mesh, and their energy is on the bicrystal's. The values in PBEsol and RPBE are single points on r²SCAN's structures, scaled evenly to each method's own bulk volume. The bicrystal's mesh has 72 k-points, a Gaussian smearing of 0.15 eV is extrapolated to none, and the smooth cutoff's middle is 450 eV in r²SCAN, 450 eV in PBEsol and 450 eV in RPBE. The search for lower electronic states was on for these energies.", "search": "Potentials only proposed the structures. 10,504 trials, many with annealing, varied the grains' slide and the boundary's number of atoms, in one coincidence cell alone. Most ran on the learned potential NEP89, and the learned potential PET-MAD ranked the best. The first two searches, which were independent, ended on the same energy. r²SCAN relaxed 3 candidates, and this is the lowest that ended soundly, or the simplest within 0.003 J/m² plus 0.7% of it. The cut is the weakest that the potential found among 97 flat and wavy ones, with the two weakest compared in r²SCAN.", "lab_check": "This sort missed its lab check, of clean boundaries in metals. The median of three of our higher-energy boundaries stood for a polycrystal. The energies were measured hot, and ours are at 0 K. Works of separation are unchecked.", "our_tests": "These are of samples from all our crystals. Of 62 boundaries searched again, about three times as long and from other seeds, 4 fell by 3 to 5% in energy and no other by over 1%. In 30, grains 1.7 times as thick changed the energy by 1.3% on average (at most 6.5%), and the excess volume by 0.03 Å (10% of its mean). Relaxing 13 again, with no symmetry and the program's own tolerances and test for saddles, left 12 within 0.5%, while one grain of the other transformed. On six, VASP's r²SCAN was within 3% of our DFT code's in the work of separation, and in the energy within 4%, or 0.003 J/m² for a twin of 0.02.", "doubts": ["Some of these results are doubtful; see the notes after them."], "geometry": {"relation": "The upper grain is the lower one turned by 180° about the boundary's normal.", "disorientation_deg": 61.1, "lower_grain's_directions": {"x": "[1-10]", "y": "[55-8]"}, "r²SCAN_lattice_constants_A": [3.576, 3.576, 3.576], "in_series": ["symmetric tilt about [1-10], at 97.0° (the tilt angle, which is 0° on (001))"]}, "boundary_energy_J_m2": {"r²SCAN": 0.587, "PBEsol": 0.602, "RPBE": 0.475}, "work_of_separation_J_m2": {"r²SCAN": 2.94, "PBEsol": 3.1, "RPBE": 2.08}, "agreement": "The methods agree on the sign of the boundary's energy, and span 22% of r²SCAN's value. The methods agree on the sign of the work of separation, and span 35% of r²SCAN's value.", "r²SCAN_form": {"about": "A bond joins atoms within 3.05 Å. An atom is disturbed if its nearest shells, of twelve or more atoms, lie, as a root mean square, over a tenth of the shortest bond from their places in either grain. A hole's radius is the distance from its middle to the nearest nucleus. Counts are for one boundary.", "excess_volume_A3_per_A2": 0.03, "repeat_in_coincidence_cells": 1, "repeat's_area_A2": 48.3, "the_boundary's_plane_is": "no mirror or glide plane", "disturbed_atoms_per_nm2": 49.7, "net_bonds_missing_per_nm2": 2.1, "bonds_cut_in_separation_per_nm2": 58.0, "shortest_distances_A": {"bicrystal": {"Cu–Cu": 2.36}, "bulk": {"Cu–Cu": 2.53}}, "roomiest_hole's_radius_A": {"bicrystal": 1.92, "bulk": 1.79}}, "r²SCAN_sites": {"about": "The 12 most disturbed of the boundary's unlike sites, and then the bulk's.", "columns": ["element", "height_over_the_boundary_A", "in_each_repeat", "bonds", "shortest_bond_A", "mean_bond_A", "voronoi_volume_A3", "bader_charge_e"], "rows": [["Cu", -2.29, 1, 12, 2.52, 2.57, 12.2, 0.03], ["Cu", -1.79, 1, 11, 2.36, 2.47, 11.0, -0.04], ["Cu", 1.12, 1, 12, 2.41, 2.5, 11.0, -0.02], ["Cu", 2.17, 1, 11, 2.39, 2.46, 10.8, -0.04], ["Cu", -0.91, 1, 12, 2.45, 2.51, 11.2, -0.01], ["Cu", 0.2, 1, 12, 2.42, 2.49, 10.9, -0.01], ["Cu", -1.15, 1, 12, 2.41, 2.55, 11.7, 0.01], ["Cu", -0.04, 1, 12, 2.48, 2.55, 11.7, 0.02], ["Cu", 1.05, 1, 12, 2.44, 2.55, 11.7, 0.01], ["Cu", -3.97, 1, 12, 2.36, 2.55, 11.7, 0.0], ["Cu", -4.26, 1, 12, 2.45, 2.54, 11.6, 0.0], ["Cu", -2.0, 1, 12, 2.45, 2.54, 11.5, 0.0], ["Cu", "bulk", null, 12, 2.53, 2.53, 11.4, 0.0]]}, "r²SCAN_other_forms": [{"repeat_in_coincidence_cells": 1, "boundary_energy_J_m2": 0.591, "excess_volume_A3_per_A2": 0.02}, {"repeat_in_coincidence_cells": 1, "boundary_energy_J_m2": 0.61, "excess_volume_A3_per_A2": 0.01}], "r²SCAN_structure": {"about": "The relaxed bicrystal, in Cartesian Å. One boundary lies at z = 16.61, and the other at about 0.", "cell": [[2.528, 0.0, 0.0], [0.0, 19.089, 0.0], [0.0, 0.0, 33.218]], "atoms": ["Cu 1.90 18.30 0.18", "Cu 0.63 1.37 0.20", "Cu 0.63 3.75 1.05", "Cu 1.90 14.40 1.12", "Cu 0.63 12.25 1.16", "Cu 1.90 5.83 1.17", "Cu 0.63 7.95 1.18", "Cu 1.90 10.10 1.18", "Cu 1.90 1.98 2.17", "Cu 1.90 16.82 2.25", "Cu 0.63 18.95 2.28", "Cu 0.63 14.90 3.11", "Cu 1.90 12.81 3.22", "Cu 0.63 10.69 3.25", "Cu 1.90 8.54 3.26", "Cu 0.63 6.34 3.30", "Cu 1.90 4.12 3.46", "Cu 0.63 1.90 4.19", "Cu 1.90 18.82 4.41", "Cu 0.63 16.70 4.70", "Cu 1.90 14.50 5.17", "Cu 0.63 12.33 5.30", "Cu 1.90 10.16 5.33", "Cu 0.63 8.00 5.35", "Cu 1.90 5.83 5.45", "Cu 0.63 3.69 5.79", "Cu 1.90 1.46 6.27", "Cu 0.63 18.37 6.57", "Cu 1.90 16.22 6.92", "Cu 0.63 14.03 7.26", "Cu 1.90 11.85 7.38", "Cu 0.63 9.69 7.41", "Cu 1.90 7.53 7.45", "Cu 0.63 5.37 7.63", "Cu 1.90 3.19 7.98", "Cu 0.63 0.99 8.38", "Cu 1.90 17.90 8.76", "Cu 0.63 15.73 9.10", "Cu 1.90 13.55 9.36", "Cu 0.63 11.38 9.47", "Cu 1.90 9.22 9.50", "Cu 0.63 7.06 9.56", "Cu 1.90 4.89 9.79", "Cu 0.63 2.71 10.15", "Cu 1.90 0.54 10.52", "Cu 0.63 17.42 10.96", "Cu 1.90 15.24 11.27", "Cu 0.63 13.05 11.46", "Cu 1.90 10.88 11.55", "Cu 0.63 8.72 11.58", "Cu 1.90 6.56 11.66", "Cu 0.63 4.40 11.93", "Cu 1.90 2.31 12.35", "Cu 0.63 0.14 12.64", "Cu 1.90 16.90 13.18", "Cu 0.63 14.65 13.42", "Cu 1.90 12.46 13.57", "Cu 0.63 10.29 13.63", "Cu 1.90 8.14 13.67", "Cu 0.63 5.98 13.73", "Cu 0.63 3.52 14.32", "Cu 1.90 1.36 14.61", "Cu 0.63 18.33 14.82", "Cu 0.63 16.01 15.46", "Cu 1.90 13.89 15.60", "Cu 0.63 11.76 15.68", "Cu 1.90 5.26 15.70", "Cu 1.90 9.62 15.72", "Cu 0.63 7.46 15.73", "Cu 1.90 2.91 16.57", "Cu 0.63 0.79 16.79", "Cu 1.90 17.72 16.81", "Cu 1.90 15.34 17.66", "Cu 0.63 4.69 17.73", "Cu 1.90 6.84 17.77", "Cu 0.63 13.26 17.78", "Cu 1.90 11.14 17.78", "Cu 0.63 8.99 17.79", "Cu 0.63 17.11 18.78", "Cu 0.63 2.27 18.86", "Cu 1.90 0.14 18.89", "Cu 1.90 4.19 19.72", "Cu 0.63 6.28 19.83", "Cu 1.90 8.40 19.86", "Cu 0.63 10.55 19.87", "Cu 1.90 12.75 19.91", "Cu 0.63 14.97 20.07", "Cu 1.90 17.19 20.80", "Cu 0.63 0.27 21.02", "Cu 1.90 2.39 21.30", "Cu 0.63 4.59 21.78", "Cu 1.90 6.76 21.91", "Cu 0.63 8.92 21.94", "Cu 1.90 11.09 21.96", "Cu 0.63 13.26 22.06", "Cu 1.90 15.40 22.40", "Cu 0.63 17.63 22.88", "Cu 1.90 0.72 23.18", "Cu 0.63 2.87 23.53", "Cu 1.90 5.06 23.86", "Cu 0.63 7.24 23.99", "Cu 1.90 9.40 24.02", "Cu 0.63 11.56 24.06", "Cu 1.90 13.72 24.24", "Cu 0.63 15.90 24.59", "Cu 1.90 18.10 24.99", "Cu 0.63 1.19 25.37", "Cu 1.90 3.35 25.71", "Cu 0.63 5.53 25.97", "Cu 1.90 7.71 26.08", "Cu 0.63 9.87 26.11", "Cu 1.90 12.03 26.17", "Cu 0.63 14.20 26.40", "Cu 1.90 16.38 26.76", "Cu 0.63 18.55 27.13", "Cu 1.90 1.66 27.57", "Cu 0.63 3.85 27.88", "Cu 1.90 6.04 28.07", "Cu 0.63 8.21 28.16", "Cu 1.90 10.37 28.19", "Cu 0.63 12.53 28.27", "Cu 1.90 14.69 28.54", "Cu 0.63 16.78 28.96", "Cu 1.90 18.95 29.25", "Cu 0.63 2.19 29.79", "Cu 1.90 4.44 30.03", "Cu 0.63 6.63 30.18", "Cu 1.90 8.80 30.24", "Cu 0.63 10.95 30.28", "Cu 1.90 13.11 30.34", "Cu 1.90 15.57 30.93", "Cu 0.63 17.73 31.22", "Cu 1.90 0.76 31.43", "Cu 1.90 3.08 32.07", "Cu 0.63 5.19 32.21", "Cu 1.90 7.32 32.29", "Cu 0.63 13.82 32.31", "Cu 0.63 9.47 32.32", "Cu 1.90 11.63 32.34", "Cu 0.63 16.18 33.18"]}, "notes_on_the_results": {"doubts": ["Few or none of the search's random starts led straight to this form, so a lower one may well exist.", "The grains are distorted even in their middles (an atom's neighbours lie up to 0.14 Å from their places), so the two boundaries interact. ", "Its other forms may differ from it only in their grains' thickness."]}, "run_times": ["search for the boundary's low forms, on the learned potential NEP89 (in LAMMPS) and the learned potential PET-MAD, 4 runs: 1,327 to 1,917 s each on 16 vCPUs (AMD EPYC, Intel Xeon).", "r²SCAN relaxation of the bulk, in our DFT code (1 atoms): 13 s on 16 vCPUs (AMD EPYC).", "r²SCAN relaxation of one form of the boundary, with single points of it and of the perfect crystal, in our DFT code, 2 runs (140 atoms): 403 to 485 s each on 32 vCPUs (AMD EPYC).", "r²SCAN relaxation of one form of the boundary, with single points of it and of the perfect crystal, in our DFT code (126 atoms): 769 s on 16 vCPUs (AMD EPYC).", "r²SCAN single points of the bicrystal and the perfect crystal, in our DFT code, 3 runs (63 to 140 atoms): 1,275 to 2,480 s each on 32 vCPUs (AMD EPYC).", "search for the weakest cut, on the learned potential PET-MAD (140 atoms): 122 s on 16 vCPUs (Intel Xeon).", "r²SCAN relaxation and single point of the cleaved cell, in our DFT code, 2 runs (140 atoms): 1,671 to 1,924 s each on 32 vCPUs (AMD EPYC).", "PBEsol relaxation of the bulk, in our DFT code (1 atoms): 12 s on 16 vCPUs (AMD EPYC).", "PBEsol single points of the bicrystal and the perfect crystal, in our DFT code (140 atoms): 608 s on 32 vCPUs (AMD EPYC).", "PBEsol single point of the cleaved cell, in our DFT code (140 atoms): 821 s on 32 vCPUs (Intel Xeon).", "RPBE relaxation of the bulk, in our DFT code (1 atoms): 13 s on 16 vCPUs (AMD EPYC).", "RPBE single points of the bicrystal and the perfect crystal, in our DFT code (140 atoms): 618 s on 32 vCPUs (AMD EPYC).", "RPBE single point of the cleaved cell, in our DFT code (140 atoms): 733 s on 32 vCPUs (AMD EPYC)."]}